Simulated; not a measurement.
{"formula": "Au", "space_group": "Fm-3m", "property": "relaxed structure and ground state", "method": {"name": "PBEsol", "program": "dft", "in_general": "The crystal is relaxed with density functional theory in a plane-wave PAW code, using PBEsol, a GGA functional, with spin. DFT starts from a learned potential's guess (PET-MAD or PET-OMat) where that lies near the starting structure, and from the starting structure too where the guess goes far. A few collinear magnetic orders are tried wherever a moment survives, and the relaxation keeps the starting symmetry unless such an order lowers it. All this is at 0 K, for perfectly ordered crystals, without zero-point energy, spin–orbit coupling, a Hubbard U or long-range dispersion forces."}, "structure": {"cell": {"a": 4.082}, "sites": [["Au", "4a", 0, 0, 0]], "relaxed_in": "PBEsol", "starting_structure": "a measured one from the Crystallography Open Database", "before_relaxation": {"space_group": "Fm-3m", "cell": {"a": 4.072}, "sites": [["Au", "4a", 0, 0, 0]]}}, "values": {"volume_Å3_per_atom": 17.01, "density_g_per_cm3": 19.23, "formation_energy_eV_per_atom": 0.0, "band_gap_eV": 0.0, "magnetic_order": "none"}, "measured": ["Measured at 293 K: a = 4.072 Å (Suh et al., Journal of Materials Science, 1988; COD 9013035). The relaxed volume is 0.7% larger."], "notes_on_the_results": {"notes": ["Relaxed Au: space group Fm-3m, 1 atom in the primitive cell, 17.01 Å³ per atom, 19.23 g/cm³", "Neighbours: Au has 12 Au at 2.89 Å [cuboctahedron].", "Formation energy: 0.000 eV per atom, from fcc Au (space group Fm-3m).", "Magnetism: no moments. No lower state came from starting with parallel spins.", "Band gap (PBEsol): none, so it is a metal. The density of states at the Fermi level, averaged over about 0.1 eV, is 0.29 per eV per atom."]}, "run_times": {"this_calculation": ["PBEsol single point, 3 runs (1 atom): from 1 s (8×8×8 k-mesh, spin-polarised) to 2 s (15×15×15 k-mesh, spin-polarised, light settings) on 4 vCPUs (Intel Xeon), summing to 4 s.", "PBEsol relaxation, 2 runs (1 atom): 4 s (17×17×17 k-mesh, 5 steps) and 4 s (23×23×23 k-mesh, 4 steps) on 4 vCPUs (Intel Xeon).", "PBEsol single point with band energies (1 atom, 14×14×14 k-mesh, bands at 376 k-points): 1 s on 4 vCPUs (Intel Xeon).", "Together these used 52 vCPU-seconds."]}}